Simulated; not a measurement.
{"title": "Selective deposition: a molecule's loss from a full layer of SiMe₂(NMe₂)₂ [bis(dimethylamino)dimethylsilane] on β-Si₃N₄(0001) with 6.0 OH and 6.0 NH per nm², by H₂O [water]", "notation": "A star marks what is bound to the surface. Where an atom or a bond is called the face's, it may be the layer's.", "scope": "Only a few sorts of loss were searched, and “the by-product” is whatever leaves the layer. No other isomer of what leaves was searched.", "series": [{"series": "Selective deposition: a molecule's loss from a layer of SiMe₂(NMe₂)₂ [bis(dimethylamino)dimethylsilane] on each surface, by H₂O [water]", "what_changes": "the surface"}, {"series": "Selective deposition: a molecule's loss from a layer of each inhibitor on β-Si₃N₄(0001) with 6.0 OH and 6.0 NH per nm², by H₂O [water]", "what_changes": "the inhibitor"}, {"series": "Selective deposition: a molecule's loss from a layer of SiMe₂(NMe₂)₂ [bis(dimethylamino)dimethylsilane] on β-Si₃N₄(0001) with 6.0 OH and 6.0 NH per nm², by each co-reactant", "what_changes": "the co-reactant"}], "method": {"slab": "The slab was cut from the bulk crystal, with five atomic planes. Its lowest layers are held at the bulk's places, and their cut bonds are capped with H. Its top was annealed with the learned potential PET-MAD-S 1.6, and r²SCAN+rVV10 then chose among several forms. It carries a layer of SiC₄H₁₂N from SiMe₂(NMe₂)₂, held by Si–O bonds, in place of some of the face's H (SiMe₂(NMe₂)₂ + H* → SiC₄H₁₂N* + C₂H₇N), with 3 in the cell, or 2.0 per nm². Learned potentials proposed that packing, and it's full by our own criterion. For each sort of loss up to three molecules were tried, from the half that the potential finds better held (or the nearest pairs, for a disulfide), and the easiest is given. A weaker one may go sooner, and the last ones later. For this record DFT relaxed all but the 60 held atoms of the slab's 201 (Si₄₈C₁₂H₆₉N₆₃O₉), in a periodic cell of 13.16 by 13.16 Å at 120° (1.50 nm²) that is 27.5 Å high.", "dft": "Plane-wave PAW DFT, with a cutoff of 540 eV (around which the plane waves fade out), the Γ point alone, Gaussian smearing of 0.01 eV and a dipole correction. Each gas is one molecule in a box, at the same cutoff. Structures were converged on r²SCAN+rVV10's own forces, to 0.03 eV/Å unless a doubt says otherwise, by our optimiser, in which a learned potential only chooses the next point. Each energy is then a single point with a search for lower electronic states, magnetic ones included. The values in HSE06-D3(BJ), optB88-vdW, rev-vdW-DF2 and ωB97M-V are such single points on r²SCAN+rVV10's structures, and not those methods' own minima or saddles.", "search_for_poses": "The bound state is the lowest unreacted one that the searches for reactions met, so only places near the reacting sites were tried.", "search_for_reactions": "The sorts of reaction were chosen by rule, from the molecule's groups and the face's sites. Each was searched with the potential PET-MAD (PET-MAD-S 1.6, learned from r²SCAN without spin), with D3(BJ) added, from many docked starts at a few sites of each kind, by climbing from half-made bonds and by driving them. DFT followed the likeliest paths of the likeliest sorts, going by their tops and by how firmly their products are held. A product is its own path's, and a lower one may lie at another site. A saddle has a negative curvature in DFT, and was followed down on both sides. No barrier was searched for between the gas, the bound state and a path's own start. A lower path, or another reaction altogether, may exist.", "warnings": "The optimiser's points go through the program's interface for dynamics, which can warn of a trajectory's energy whenever the search jumps to an unrelated structure. A real change of electronic state at a given structure shows against its single point, and is then listed as a doubt.", "states": "All of these are r²SCAN+rVV10's, unless a key names another method. An atom's number is its place in the cell, and a bonded neighbour is any atom within about 1.3 times the sum of the covalent radii, which at a saddle can be a mere contact. Energies count from the surface before the step, with any arriving gas far away. An imaginary wavenumber is from DFT's curvature along a direction that the optimiser's model gave, so its size is a lower limit. A slab's gap and edges are those of the whole thin slab at its k-points, surface states and underside included, so they aren't the material's own. Where a molecule has no bound empty level, its LUMO is a state of its box. The dipole is the whole cell's, and is positive where its positive end is on top. Lists of vibrations hold the other atoms still, and so can give a smaller imaginary one. Positions are those of the molecule and the atoms that hold it, with the vacuum along +z."}, "known_errors": ["This method's transition states missed our check against measurements: r²SCAN+rVV10 put 18 of 19, mostly of small molecules on silicon and metals, lower against the gas than experiments do, and was off by 0.38 eV on average (76% of their mean size, or 3.7 decades in a rate at 250 °C), and rev-vdW-DF2 by 0.30 eV (59%). A second check judged r²SCAN+rVV10's mean errors by pass marks that we fixed beforehand. Its measurements are mostly of small molecules, and its desorptions mostly of weakly bound ones, near 200 K. The 55 free-energy barriers to desorption from metals were 22% off, mostly too high, which passes, but is no better than guessing one value for all (rev-vdW-DF2 was 30% off, mostly too low, and misses). Without Au and Ag r²SCAN+rVV10's error is 32%, which would miss. The 31 on bare oxides and graphite were 18% off, which passes (rev-vdW-DF2 was 29% off, and misses). The 20 prefactors of desorption were 1.5 decades off, mostly too high, which only just passes, but is no better than guessing one value for all. The 16 free-energy barriers to a first reaction on metals were 26% off, mostly too low, which misses (rev-vdW-DF2 was 26% off, mostly too low, and misses). The 14 free-energy barriers to a layer's decomposition on metals were 51% off, mostly too high, which misses, and is no better than guessing one value for all (rev-vdW-DF2 was 50% off, and misses). The worst was four times too high, in a perfect layer that left its fragments no free site, and 3 more layers gave no value. The 10 chances that a precursor reacts at a collision were 4.2 decades off, too high in 8, which misses, and is no better than guessing one value for all (rev-vdW-DF2 was 4.0 decades off, too high in 8, and misses). About half of those references are our estimates from the dose that saturates a face, whereas the calculation is for its best site. The 12 chances that H₂ or CH₄ reacts at a collision with a metal were 1.6 decades off, too high in 12, which passes (rev-vdW-DF2 was 1.0 decades off, too high in 10, and passes). The 43 full layers' densities were 27% off, which misses. On metals the outcome was right for 42 of 43 molecules that react on heating, and 18 of 27 that leave whole, which misses. Another 5 of its slowest cases hadn't ended. No rate was checked for a precursor of Mo, Ru or Hf, on a native oxide, or for any precursor on a layer.", "Outside the rates, energies are electronic ones, extrapolated to no smearing, with no zero-point, thermal or entropy terms and no spin–orbit coupling. They hold for this slab and coverage, and the slab's size wasn't varied for this case.", "The layer is one small, perfect patch, and its neighbours' rearranging adds noise to every energy. A molecule beside a gap, a step or an earlier loss may go much sooner. One that has made further bonds to the face or to its neighbours, which this layer leaves out, may go much later.", "These are calculated steps on ideal slabs, and no forecast of whether or where a film grows, even where the methods agree. A rule that we built on such steps called 22 of 50 published cases of selective deposition rightly (44%), where always saying “no selectivity” gets 25.", "The hydroxylated Si₃N₄ slab isn't in its lowest form. The values here count from the slab as it was prepared, unless they say otherwise."], "binding": {"value": {"quantity": "adsorption energy, which is negative where it binds. With its sign turned it's the barrier to desorption, if none lies in the way of adsorption", "eV": {"r²SCAN+rVV10": -0.44, "HSE06-D3(BJ)": -0.37, "optB88-vdW": -0.4, "rev-vdW-DF2": -0.37, "ωB97M-V": -0.31}, "agreement": "The slab's 5 methods with dispersion agree on the sign, and span 0.13 eV, or 30% of r²SCAN+rVV10's value."}, "held_by": "1 hydrogen bond between its H and the face's N, 2 hydrogen bonds between its O and the face's H and 1 hydrogen bond between its H and the face's O", "shortest_distances_Å": {"its H to the face's N": 1.66, "its O to the face's H": 1.66, "its H to the face's O": 2.21}, "its_most_stretched_bond": "O–H, by 5%", "states": {"the surface alone": {"bonded_neighbours_Å": {"H147": "O144 0.97", "N176": "C175 1.46, C177 1.46, Si166 1.74"}, "bader_charges_e": {"H147": 0.62, "N176": -1.52}, "gap_eV": {"r²SCAN+rVV10": 4.65, "HSE06-D3(BJ)": 5.07}, "band_edges_from_the_vacuum_eV": {"r²SCAN+rVV10": {"highest_filled": -5.1, "lowest_empty": -0.45}, "HSE06-D3(BJ)": {"highest_filled": -5.7, "lowest_empty": -0.62}}, "dipole_e_Å": 0.05}, "the free molecule": {"bonded_neighbours_Å": {"O202": "H203 0.96, H204 0.96", "H203": "O202 0.96"}, "bader_charges_e": {"O202": -1.13, "H203": 0.57}, "homo_lumo_gap_eV": {"r²SCAN+rVV10": 7.22, "HSE06-D3(BJ)": 7.97}}, "the bound molecule": {"bonded_neighbours_Å": {"H147": "O144 0.99", "N176": "C175 1.46, C177 1.46, Si166 1.75", "O202": "H204 0.97, H203 1.01", "H203": "O202 1.01"}, "bader_charges_e": {"H147": 0.64, "N176": -1.5, "O202": -1.23, "H203": 0.61, "sum over the atoms from the gas": -0.03}, "gap_eV": {"r²SCAN+rVV10": 4.4, "HSE06-D3(BJ)": 4.9}, "dipole_e_Å": 0.11}}, "vibrations": {"method": "r²SCAN+rVV10, harmonic, with imaginary wavenumbers written as negative", "moving_atoms": "H4NO", "zero_point_energy_less_the_reactants_eV": 0.12, "wavenumbers_per_cm": [3671, 3315, 3192, 2805, 1690, 1163, 1122, 1019, 980, 906, 831, 714, 631, 567, 488, 298, 239, 172]}, "positions_Å": "O144 13.35 -2.60 14.33; H147 13.27 -1.71 14.75; Si166 10.67 1.47 15.96; C175 11.87 0.37 18.22; N176 11.34 0.13 16.88; C177 10.62 -1.14 16.80; O202 13.38 -0.11 15.19; H203 12.68 -0.01 15.92; H204 12.91 0.25 14.41"}, "reactions": [{"sort": "the group's removal with the co-reactant", "equation": "C₄H₁₂NSi* + H₂O → C₄H₁₃NOSi + H*", "reacting_bonds": {"where_the_path's_search_began": "with its proton passed on by an NH bonded to two Si, for the first molecule that was tried", "bonds_to_form": ["Si166–O202", "H203–N99", "H132–O140"], "bonds_to_break": ["O202–H203", "Si166–O140", "N99–H132"]}, "outcome": "One saddle was found on the path.", "values": [{"quantity": "barrier, from the bound molecule to the highest saddle", "eV": {"r²SCAN+rVV10": 1.45, "HSE06-D3(BJ)": 1.59, "optB88-vdW": 1.5, "rev-vdW-DF2": 1.46, "ωB97M-V": 1.52}, "agreement": "The slab's 5 methods with dispersion span 0.14 eV, or 10% of r²SCAN+rVV10's value."}, {"quantity": "energy of the highest saddle, from the reactants apart", "eV": {"r²SCAN+rVV10": 1.01, "HSE06-D3(BJ)": 1.22, "optB88-vdW": 1.1, "rev-vdW-DF2": 1.09, "ωB97M-V": 1.22}, "agreement": "The slab's 5 methods with dispersion agree on the sign, and span 0.21 eV, or 21% of r²SCAN+rVV10's value."}, {"quantity": "reaction energy with all the products on the surface, from the reactants apart", "eV": {"r²SCAN+rVV10": -0.36, "HSE06-D3(BJ)": -0.28, "optB88-vdW": -0.35, "rev-vdW-DF2": -0.36, "ωB97M-V": -0.21}, "agreement": "The slab's 5 methods with dispersion agree on the sign, and span 0.15 eV, or 42% of r²SCAN+rVV10's value."}, {"quantity": "reaction energy with the by-product in the gas, from the reactants apart", "eV": {"r²SCAN+rVV10": 0.63, "HSE06-D3(BJ)": 0.77, "optB88-vdW": 0.86, "rev-vdW-DF2": 0.57, "ωB97M-V": 0.81}, "agreement": "The slab's 5 methods with dispersion agree on the sign, and span 0.29 eV, or 46% of r²SCAN+rVV10's value."}, {"quantity": "desorption energy of the by-product, which includes the surface's relaxation afterwards, with no barrier searched for", "eV": {"r²SCAN+rVV10": 0.99, "HSE06-D3(BJ)": 1.05, "optB88-vdW": 1.21, "rev-vdW-DF2": 0.94, "ωB97M-V": 1.03}, "agreement": "The slab's 5 methods with dispersion agree on the sign, and span 0.27 eV, or 27% of r²SCAN+rVV10's value."}], "states": [{"state": "the path's start", "is": "a minimum", "energy_eV": -0.4, "lengths_Å": {"Si166–O202": 3.25, "H203–N99": 3.23, "H132–O140": 2.31, "O202–H203": 0.97, "Si166–O140": 1.65, "N99–H132": 1.01}}, {"state": "the saddle", "is": "a saddle", "energy_eV": 1.01, "lengths_Å": {"Si166–O202": 1.78, "H203–N99": 1.22, "H132–O140": 2.08, "O202–H203": 1.27, "Si166–O140": 1.83, "N99–H132": 1.03}, "angles_deg": {"H203–O202–Si166": 118, "O140–Si166–O202": 79, "O202–H203–N99": 162, "H132–N99–H203": 91, "Si166–O140–H132": 101, "N99–H132–O140": 116}, "imaginary_wavenumber_per_cm": 356, "bonded_neighbours_Å": {"N99": "H132 1.03, H203 1.22, Si85 1.77, Si72 1.77", "H132": "N99 1.03", "O140": "Si89 1.59, Si166 1.83", "Si166": "O202 1.78, O140 1.83, N176 1.82, C171 1.88, C167 1.94", "O202": "H204 0.96, Si166 1.78", "H203": "N99 1.22"}, "bader_charges_e": {"N99": -1.9, "H132": 0.42, "O140": -1.66, "Si166": 3.14, "O202": -1.36, "H203": 0.58}, "gap_eV": {"r²SCAN+rVV10": 4.0, "HSE06-D3(BJ)": 4.41}, "dipole_e_Å": -0.34}, {"state": "the path's end", "is": "a minimum", "energy_eV": -0.36, "lengths_Å": {"Si166–O202": 1.67, "H203–N99": 1.01, "H132–O140": 0.98, "O202–H203": 2.55, "Si166–O140": 3.49, "N99–H132": 2.52}, "bonded_neighbours_Å": {"N99": "H203 1.01, Si85 1.70, Si72 1.71", "H132": "O140 0.98", "O140": "H132 0.98, Si89 1.62", "Si166": "O202 1.67, N176 1.71, C171 1.86, C167 1.86", "O202": "H204 0.97, Si166 1.67", "H203": "N99 1.01"}, "bader_charges_e": {"N99": -2.02, "H132": 0.66, "O140": -1.52, "Si166": 3.11, "O202": -1.48, "H203": 0.42}, "gap_eV": {"r²SCAN+rVV10": 4.35, "HSE06-D3(BJ)": 4.85}, "dipole_e_Å": -0.05}, {"state": "the surface after the step", "is": "a minimum", "lengths_Å": {"H203–N99": 1.02, "H132–O140": 0.97, "N99–H132": 1.96}, "bonded_neighbours_Å": {"N99": "H203 1.02, Si85 1.72, Si72 1.73", "H132": "O140 0.97", "O140": "H132 0.97, Si89 1.64", "H203": "N99 1.02"}, "bader_charges_e": {"N99": -2.0, "H132": 0.61, "O140": -1.47, "H203": 0.41}, "gap_eV": {"r²SCAN+rVV10": 4.68, "HSE06-D3(BJ)": 5.07}, "band_edges_from_the_vacuum_eV": {"r²SCAN+rVV10": {"highest_filled": -5.38, "lowest_empty": -0.7}, "HSE06-D3(BJ)": {"highest_filled": -6.0, "lowest_empty": -0.93}}, "dipole_e_Å": -0.19}, {"state": "the leaving gas", "is": "a molecule of SiC₄H₁₃NO", "lengths_Å": {"Si166–O202": 1.65}, "bonded_neighbours_Å": {"Si166": "O202 1.65, N176 1.72, C171 1.86, C167 1.86", "O202": "H204 0.96, Si166 1.65"}, "bader_charges_e": {"Si166": 3.12, "O202": -1.43}, "homo_lumo_gap_eV": {"r²SCAN+rVV10": 4.88, "HSE06-D3(BJ)": 5.26}}], "vibrations_at_its_top": {"method": "r²SCAN+rVV10, harmonic, with imaginary wavenumbers written as negative", "moving_atoms": "C4H16N2OSi", "zero_point_energy_less_the_reactants_eV": 0.05, "wavenumbers_per_cm": [3803, 3308, 3301, 3112, 3104, 3089, 3073, 3069, 3046, 3032, 2996, 2987, 2979, 2941, 2915, 1696, 1519, 1502, 1492, 1480, 1468, 1463, 1456, 1455, 1455, 1447, 1427, 1270, 1259, 1251, 1194, 1167, 1159, 1120, 1068, 1021, 1010, 951, 931, 857, 813, 788, 776, 739, 711, 702, 680, 677, 642, 590, 546, 474, 435, 382, 366, 345, 337, 326, 307, 293, 279, 269, 241, 221, 165, 144, 144, 116, 72, 65, 50, -244]}, "positions_Å": {"the saddle": "Si72 -1.20 2.41 11.53; Si85 1.61 2.22 12.98; Si89 -2.70 0.24 13.05; N99 -0.16 2.26 12.96; H132 -0.39 1.31 13.28; O140 -2.20 1.11 14.28; Si166 -1.69 1.46 16.01; C167 -0.87 2.15 17.63; H168 -1.10 1.53 18.50; H169 0.22 2.27 17.60; H170 -1.30 3.14 17.84; C171 -3.47 1.67 16.55; H172 -3.60 1.54 17.63; H173 -4.18 1.03 16.03; H174 -3.76 2.71 16.33; C175 0.09 -0.52 17.01; N176 -1.01 -0.23 16.09; C177 -2.08 -1.21 16.31; H178 -0.20 -0.46 18.07; H179 0.45 -1.54 16.83; H180 0.91 0.17 16.84; H181 -2.94 -1.01 15.67; H182 -2.44 -1.20 17.35; H183 -1.73 -2.22 16.10; O202 -1.03 2.89 15.17; H203 -0.60 2.74 13.98; H204 -0.43 3.46 15.67", "the surface after the step": "Si72 -1.16 2.41 11.56; Si85 1.54 2.22 13.01; Si89 -2.68 0.22 13.02; N99 -0.17 2.43 12.97; H132 -1.30 1.41 14.21; O140 -2.21 1.09 14.32; H203 -0.48 3.15 13.62"}}], "rates": {"about": "Rates are by transition-state theory, from each named method's energies on r²SCAN+rVV10's structures, with a value for each temperature. The spread is the range of the methods' logarithms. rev-vdW-DF2 and optB88-vdW are close kin, so their agreement shows little. Gases are ideal, with their translation, rigid rotation, symmetry number and spin. Calculated vibrations are r²SCAN+rVV10's harmonic ones, of the whole molecule and of the surface's light atoms that it engages. A small imaginary one counts as real, and any under 50 cm⁻¹ is raised to that. Every site is taken to cover 0.2 nm², to match the calculated one, to ignore its neighbours and to trap each molecule that strikes it while it's empty. Desorption follows from that by detailed balance. “At once” marks a constant over kT/h, about 10¹³ s⁻¹, where this theory fails and no spread is given. A reaction's rate is how fast an unreacted site is converted for good, if that were its only reaction. A layer's group that leaves as a molecule counts as lost only once it's in the gas. The rate includes the wait for a molecule, so it can't exceed the collisions, and methods that all reach that limit may still differ on the barrier. Tunnelling, other conformers and a weakly bound molecule's free gliding are left out, so the spread isn't the whole error. These are single steps on an ideal face, and not rates of growth.", "celsius": [150, 250, 350, 450], "gas_pressure_Pa": 10, "log10_collisions_with_a_site_per_second": [4.8, 4.7, 4.7, 4.7], "the_whole_molecule": {"vibrations": "calculated", "entropy_of_adsorption_J_per_mol_K_at_250_C_and_1_bar": -162, "desorption": {"log10_rate_constant_per_second": {"r²SCAN+rVV10": [12.8, "at once", "at once", "at once"], "rev-vdW-DF2": ["at once", "at once", "at once", "at once"], "optB88-vdW": ["at once", "at once", "at once", "at once"], "HSE06-D3(BJ)": ["at once", "at once", "at once", "at once"], "ωB97M-V": ["at once", "at once", "at once", "at once"]}}, "log10_share_of_sites_taken_if_it_did_not_react": {"r²SCAN+rVV10": [-8.1, -8.9, -9.5, -9.9], "rev-vdW-DF2": [-8.9, -9.6, -10.0, -10.4], "optB88-vdW": [-8.5, -9.3, -9.8, -10.1], "HSE06-D3(BJ)": [-8.9, -9.6, -10.1, -10.4], "ωB97M-V": [-9.7, -10.2, -10.6, -10.8], "spread": [1.6, 1.3, 1.1, 0.9]}}, "reactions": [{"equation": "C₄H₁₂NSi* + H₂O → C₄H₁₃NOSi + H*", "vibrations": "calculated", "over_its_transition_state_from_the_bound_molecule": {"log10_prefactor_per_second_at_250_C": 11.8, "arrhenius_activation_energy_eV_at_250_C": {"r²SCAN+rVV10": 1.36, "rev-vdW-DF2": 1.36, "optB88-vdW": 1.41, "HSE06-D3(BJ)": 1.49, "ωB97M-V": 1.43}, "log10_rate_constant_per_second": {"r²SCAN+rVV10": [-4.4, -1.3, 0.8, 2.3], "rev-vdW-DF2": [-4.5, -1.3, 0.8, 2.3], "optB88-vdW": [-5.0, -1.8, 0.4, 2.0], "HSE06-D3(BJ)": [-6.0, -2.6, -0.3, 1.4], "ωB97M-V": [-5.3, -2.0, 0.2, 1.8], "spread": [1.6, 1.3, 1.1, 0.9]}}, "log10_reverse_rate_constant_per_second": {"r²SCAN+rVV10": [-4.9, -2.0, 0.0, 1.5], "rev-vdW-DF2": [-5.9, -2.8, -0.6, 0.9], "optB88-vdW": [-5.8, -2.7, -0.6, 0.9], "HSE06-D3(BJ)": [-6.5, -3.3, -1.1, 0.5], "ωB97M-V": [-5.7, -2.6, -0.5, 1.0], "spread": [1.6, 1.3, 1.1, 1.0]}, "desorption_of_its_by_product": {"log10_prefactor_per_second_at_250_C": 18.0, "arrhenius_activation_energy_eV_at_250_C": {"r²SCAN+rVV10": 0.89, "rev-vdW-DF2": 0.84, "optB88-vdW": 1.11, "HSE06-D3(BJ)": 0.95, "ωB97M-V": 0.93}, "log10_rate_constant_per_second": {"r²SCAN+rVV10": [7.3, 9.4, 10.8, 11.7], "rev-vdW-DF2": [8.0, 9.9, 11.2, 12.1], "optB88-vdW": [4.7, 7.3, 9.0, 10.2], "HSE06-D3(BJ)": [6.6, 8.8, 10.3, 11.3], "ωB97M-V": [6.9, 9.0, 10.5, 11.5], "spread": [3.3, 2.6, 2.2, 1.9]}}, "log10_chance_that_a_colliding_molecule_reacts_before_it_leaves": {"r²SCAN+rVV10": [-17.2, -15.0, -13.4, -12.2], "rev-vdW-DF2": [-18.1, -15.7, -14.0, -12.7], "optB88-vdW": [-18.3, -15.8, -14.1, -12.8], "HSE06-D3(BJ)": [-19.7, -16.9, -15.0, -13.7], "ωB97M-V": [-19.7, -16.9, -15.0, -13.7], "spread": [2.5, 1.9, 1.6, 1.5]}, "log10_rate_per_site_per_second": {"r²SCAN+rVV10": [-12.5, -10.2, -8.7, -7.6], "rev-vdW-DF2": [-13.3, -10.9, -9.3, -8.1], "optB88-vdW": [-13.5, -11.1, -9.4, -8.2], "HSE06-D3(BJ)": [-14.9, -12.2, -10.3, -9.0], "ωB97M-V": [-14.9, -12.2, -10.3, -9.0], "spread": [2.4, 2.0, 1.6, 1.4]}}]}, "notes_on_the_results": {"doubts": ["The crystal's own narrow channels run straight through the slab, to its held back. Its lowest empty level lies at its back."]}, "run_times": ["r²SCAN+rVV10 relaxation, with the learned potential PET-MAD choosing the steps, 6 runs (184 to 204 atoms): 67 to 1,247 s each on 16 vCPUs (AMD EPYC, Intel Xeon).", "r²SCAN+rVV10 single point, with a search for lower electronic states, 9 runs (184 to 204 atoms): 59 to 263 s each on 16 vCPUs (AMD EPYC, Intel Xeon).", "r²SCAN+rVV10 relaxation of a molecule in the DFT code, with the learned potential PET-MAD choosing the steps, 2 runs (3 to 20 atoms): 14 to 82 s each on 8 vCPUs (AMD EPYC, Intel Xeon).", "r²SCAN+rVV10 single point of a molecule in the DFT code, with a search for lower electronic states, 2 runs (3 to 20 atoms): 15 to 105 s each on 8 vCPUs (AMD EPYC, Intel Xeon).", "search for the step's paths with the learned potential PET-MAD and D3(BJ) (204 atoms): 4,949 s on 32 vCPUs (AMD EPYC).", "r²SCAN+rVV10 search for saddles and their ends in the DFT code, with the learned potential PET-MAD choosing the steps (204 atoms): 1,549 s on 16 vCPUs (AMD EPYC).", "anneals by molecular dynamics, and relaxations with a learned potential, and not DFT (184 atoms): 31 s on one shared H100.", "rev-vdW-DF2 single point of a molecule in the DFT code, with a search for lower electronic states, 2 runs (3 to 20 atoms): 9 to 102 s each on 8 vCPUs (AMD EPYC, Intel Xeon).", "optB88-vdW single point of a molecule in the DFT code, with a search for lower electronic states, 2 runs (3 to 20 atoms): 16 to 95 s each on 8 vCPUs (AMD EPYC, Intel Xeon).", "HSE06-D3(BJ) single point of a molecule in the DFT code, with a search for lower electronic states (3 atoms): 10 s on 8 vCPUs (AMD EPYC).", "ωB97M-V single point of a molecule in the DFT code, with a search for lower electronic states (3 atoms): 44 s on 8 vCPUs (AMD EPYC).", "HSE06-D3(BJ) single point of a molecule in the DFT code, with a search for lower electronic states (20 atoms): 13 s on one H100.", "ωB97M-V single point of a molecule in the DFT code, with a search for lower electronic states (20 atoms): 17 s on one H100.", "rev-vdW-DF2 single point, with a search for lower electronic states (201 atoms): 65 s on 16 vCPUs (Intel Xeon).", "optB88-vdW single point, with a search for lower electronic states (201 atoms): 47 s on 16 vCPUs (AMD EPYC).", "HSE06-D3(BJ) single point, with a search for lower electronic states (201 atoms): 17 s on one H100.", "ωB97M-V single point, with a search for lower electronic states (201 atoms): 36 s on one H100.", "rev-vdW-DF2 single points on 4 structures in the DFT code, with a search for lower electronic states (204 atoms): 263 s on 16 vCPUs (Intel Xeon).", "optB88-vdW single points on 4 structures in the DFT code, with a search for lower electronic states (204 atoms): 176 s on 16 vCPUs (AMD EPYC).", "HSE06-D3(BJ) single points on 4 structures in the DFT code, with a search for lower electronic states (204 atoms): 71 s on one H100.", "ωB97M-V single points on 4 structures in the DFT code, with a search for lower electronic states (204 atoms): 126 s on one H100.", "r²SCAN+rVV10 force constants by finite differences in the DFT code, 13 runs (184 to 204 atoms): 429 to 3,310 s each on 16 vCPUs (AMD EPYC, Intel Xeon).", "r²SCAN+rVV10 force constants by finite differences in the DFT code, 2 runs (3 to 20 atoms): 57 to 1,447 s each on 8 vCPUs (AMD EPYC, Intel Xeon)."]}